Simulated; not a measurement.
{"material": "amorphous Hf₇₃Si₂₁Zr₆ oxynitride with 24% N", "family": "amorphous high-κ oxides", "design": {"base": "Hf", "second": "Si", "second_percent": 21, "third": "Zr", "third_percent": 6, "fourth": null, "fourth_percent": 0, "nitrogen": 24}, "nominal_atomic_percent": {"Hf": 26.21, "N": 15.38, "O": 48.72, "Si": 7.54, "Zr": 2.15}, "method": "One cell of this glass, which learned potentials quenched from the melt and DFT then relaxed. One cell's values scatter about the glass's. Springs kept the hot anions from pairing. So fast a quench leaves more disorder than a real glass has, and the composition may really crystallise or unmix. VASP then calculated the cells in r²SCAN+rVV10 at one k-point, without spin. A cell counts as relaxed if no force is over 0.15 eV/Å. A learned potential proposes how the ions follow a strain or a field, and directions in which it slides are pinned. That can leave one cell's modulus a fifth too high. The moduli are Voigt's averages, an upper bound. Neighbours are counted within 1.32 times the cation's usual distance to its three nearest anions, and their means are over the cations. The mean bond length averages each kind of bond's median. The formation energy is from the elements' crystals and molecules, whose runs had their own cutoff and k-meshes, with no correction. The electrons' responses are plain r²SCAN's. The spectrum is of independent electrons on a finer mesh, with the empty bands raised by HSE06's shift. Tauc's line is fitted where α is 30,000 to 200,000 per cm, and no gap is given where it ends well below the cells' lowest transitions. The index is at 633 nm, from ε∞ in a finite field, with that spectrum's dispersion.", "check_against_measurements": {"summary": "Against measurements on dense films and bulk glasses of oxides and oxynitrides, this method's mean error, and its root-mean-square error in a change, were: density 1% low and 5% (45 cases); Young's modulus 18% low and 21% (29 cases); index 1% high and 3% (34 cases); dielectric constant κ 3% low and 37% (76 cases); Tauc gap 13% low and 23% (31 cases, and 1 with no value). Over amorphous materials of all sorts, they were 1% high and 2% for 50 bond lengths, and 1% high and 13% for 53 coordination numbers. No formation energy or thermal conductivity was compared.", "properties": {"density": {"bar": "met", "least_change_taken_as_resolved": "12%"}, "Young's modulus": {"bar": "missed, with an error in a change of 21% (23% among films), against a bar of 11% and 64% for predicting no change", "least_change_taken_as_resolved": "26%"}, "refractive index": {"bar": "missed, with an error in a change of 4.1% among films, against a bar of 3.5% and 19% for predicting no change", "least_change_taken_as_resolved": "7%"}, "dielectric constant κ": {"bar": "missed, with an error in a change of 37% (45% among films), against a bar of 15% and 90% for predicting no change", "least_change_taken_as_resolved": "57%"}, "Tauc gap": {"bar": "missed, with an error in a change of 23%, against a bar of 9% and 39% for predicting no change", "least_change_taken_as_resolved": "26%"}, "mean bond length": {"bar": "missed, with an error in a change of 2.7% among films, against a bar of 2% and 22% for predicting no change", "least_change_taken_as_resolved": "4%"}, "mean coordination number": {"bar": "missed, with an error in a change of 13% (15% among films), against a bar of 10% and 69% for predicting no change", "least_change_taken_as_resolved": "17%"}}}, "atoms_in_the_cell": {"Hf": 27, "N": 16, "O": 50, "Si": 8, "Zr": 2}, "density_g_per_cm3": 8.341, "youngs_modulus_gpa": 131.503, "mean_coordination": 5.73, "mean_bond_length_angstrom": 2.074, "formation_energy_ev_per_atom": -3.006, "static_dielectric_constant": 18.799, "refractive_index": 2.2, "tauc_gap_ev": 3.806, "bulk_modulus_gpa": 130.857, "shear_modulus_gpa": 49.344, "electronic_dielectric_constant": 4.642, "hse06_gap_between_levels_at_gamma_ev": 4.037, "failures": [], "structure_from_the_learned_potential": {"cubic_cell_side_angstrom": 10.796, "positions_angstrom": {"Hf": [[2.997, 0.318, 7.319], [8.471, 10.27, 8.245], [5.418, 9.954, 9.366], [3.951, 2.158, 4.58], [4.516, 5.957, 5.258], [2.472, 4.94, 10.433], [0.375, 8.443, 6.719], [8.377, 3.307, 1.819], [10.422, 6.304, 1.027], [7.145, 0.425, 4.374], [1.833, 9.665, 1.658], [10.17, 8.432, 3.546], [5.812, 6.997, 8.043], [2.562, 8.178, 9.483], [6.877, 3.685, 4.813], [1.618, 6.337, 3.538], [0.978, 0.234, 9.71], [1.667, 2.688, 1.898], [4.38, 9.23, 4.534], [1.747, 5.62, 7.052], [9.736, 2.362, 5.955], [8.072, 2.849, 9.193], [9.269, 5.987, 5.375], [9.213, 6.358, 8.496], [4.988, 0.652, 1.766], [7.241, 8.439, 5.939], [4.471, 7.701, 1.584]], "N": [[3.231, 6.973, 0.226], [4.812, 4.08, 4.027], [3.077, 2.532, 6.383], [8.814, 7.446, 2.077], [2.331, 4.212, 8.409], [10.447, 6.121, 3.741], [0.671, 10.348, 3.251], [2.786, 10.482, 5.312], [3.772, 2.415, 2.15], [7.699, 4.762, 3.078], [5.219, 7.777, 5.924], [3.787, 9.621, 2.242], [6.53, 6.302, 9.955], [5.986, 1.951, 5.79], [6.89, 8.767, 8.179], [10.596, 6.317, 6.947]], "O": [[1.104, 8.09, 4.8], [6.803, 0.746, 8.463], [4.428, 8.16, 8.788], [7.835, 10.432, 6.174], [8.293, 1.728, 0.249], [7.772, 9.909, 10.378], [7.065, 0.14, 2.016], [9.613, 10.528, 1.311], [4.542, 4.467, 9.765], [9.916, 0.308, 9.41], [0.202, 0.805, 5.578], [5.077, 4.843, 1.331], [1.283, 9.945, 7.818], [1.775, 4.858, 2.092], [1.966, 7.49, 7.687], [1.946, 1.814, 3.887], [0.862, 6.115, 10.154], [9.276, 7.166, 10.352], [5.306, 0.666, 10.701], [0.913, 7.796, 2.105], [5.923, 4.822, 6.231], [8.675, 4.14, 5.82], [2.461, 5.492, 5.18], [4.512, 1.698, 8.212], [1.579, 1.603, 8.33], [6.364, 7.019, 2.032], [3.984, 5.791, 7.266], [3.261, 10.231, 9.297], [9.388, 8.246, 5.397], [6.316, 2.567, 2.443], [5.597, 8.8, 0.295], [7.815, 6.601, 7.061], [6.489, 3.475, 8.35], [1.17, 9.184, 10.588], [7.503, 6.834, 4.506], [8.333, 2.138, 4.35], [9.029, 10.443, 3.733], [3.792, 7.269, 3.6], [9.751, 4.487, 1.107], [1.666, 3.208, 0.051], [9.15, 4.44, 8.913], [5.042, 0.485, 3.925], [6.433, 9.305, 4.243], [7.145, 3.87, 0.145], [4.969, 10.463, 6.988], [8.936, 1.787, 7.589], [10.25, 2.031, 2.478], [1.578, 0.735, 0.882], [9.648, 8.634, 8.016], [0.533, 3.511, 6.589]], "Si": [[10.069, 0.422, 2.728], [5.745, 1.127, 7.251], [5.893, 4.884, 10.645], [1.803, 2.932, 7.44], [1.427, 0.403, 4.581], [4.999, 3.6, 2.395], [7.65, 6.449, 2.913], [8.131, 0.192, 0.754]], "Zr": [[4.606, 3.778, 7.754], [7.45, 7.822, 0.295]]}}, "structure_relaxed_by_dft": {"cubic_cell_side_angstrom": 10.756, "positions_angstrom": {"Hf": [[3.012, 0.316, 7.297], [8.506, 10.277, 8.23], [5.441, 9.937, 9.322], [3.923, 2.152, 4.544], [4.479, 5.949, 5.225], [2.389, 4.911, 10.408], [0.407, 8.42, 6.67], [8.318, 3.231, 1.899], [10.356, 6.224, 1.055], [7.121, 0.438, 4.356], [1.844, 9.561, 1.641], [10.104, 8.397, 3.506], [5.809, 6.948, 7.997], [2.565, 8.257, 9.346], [6.845, 3.722, 4.86], [1.62, 6.322, 3.49], [1.035, 0.337, 9.745], [1.621, 2.664, 1.878], [4.379, 9.195, 4.477], [1.744, 5.573, 6.981], [9.697, 2.336, 5.92], [8.037, 2.84, 9.202], [9.24, 5.961, 5.36], [9.24, 6.343, 8.497], [4.977, 0.682, 1.751], [7.241, 8.431, 5.945], [4.444, 7.63, 1.525]], "N": [[3.132, 6.999, 0.174], [4.812, 4.081, 4.027], [3.074, 2.537, 6.352], [8.753, 7.401, 2.091], [2.295, 4.184, 8.372], [10.399, 6.079, 3.692], [0.68, 10.264, 3.244], [2.792, 10.423, 5.301], [3.724, 2.432, 2.171], [7.627, 4.728, 3.097], [5.205, 7.753, 5.885], [3.789, 9.556, 2.249], [6.467, 6.292, 9.95], [5.993, 1.964, 5.761], [6.898, 8.74, 8.165], [10.571, 6.317, 6.911]], "O": [[1.115, 8.041, 4.745], [6.821, 0.778, 8.444], [4.438, 8.171, 8.71], [7.838, 10.428, 6.161], [8.287, 1.721, 0.288], [7.747, 9.885, 10.33], [7.049, 0.139, 2.025], [9.582, 10.44, 1.33], [4.488, 4.457, 9.737], [9.925, 0.352, 9.427], [0.201, 0.753, 5.577], [5.011, 4.864, 1.333], [1.368, 9.852, 7.851], [1.713, 4.855, 1.964], [1.953, 7.436, 7.638], [1.925, 1.783, 3.874], [0.729, 5.968, 10.087], [9.236, 7.168, 10.34], [5.33, 0.7, 10.658], [0.861, 7.755, 2.06], [5.891, 4.858, 6.272], [8.652, 4.115, 5.837], [2.437, 5.437, 5.104], [4.516, 1.694, 8.182], [1.533, 1.568, 8.214], [6.322, 6.99, 2.04], [3.922, 5.782, 7.22], [3.294, 10.277, 9.295], [9.359, 8.2, 5.361], [6.242, 2.539, 2.376], [5.562, 8.783, 0.29], [7.813, 6.591, 7.068], [6.459, 3.468, 8.338], [1.187, 9.21, 10.517], [7.45, 6.783, 4.528], [8.296, 2.177, 4.254], [9.003, 10.41, 3.748], [3.765, 7.213, 3.558], [9.666, 4.409, 1.136], [1.678, 3.078, 10.751], [9.111, 4.429, 8.887], [5.015, 0.486, 3.903], [6.437, 9.284, 4.238], [7.086, 3.836, 0.16], [4.997, 10.439, 6.953], [8.938, 1.778, 7.576], [10.241, 2.001, 2.483], [1.596, 0.715, 0.969], [9.648, 8.643, 7.959], [0.521, 3.501, 6.507]], "Si": [[10.057, 0.395, 2.734], [5.766, 1.144, 7.226], [5.848, 4.859, 10.609], [1.782, 2.919, 7.384], [1.427, 0.36, 4.566], [4.952, 3.61, 2.391], [7.588, 6.409, 2.928], [8.112, 0.184, 0.761]], "Zr": [[4.57, 3.765, 7.746], [7.42, 7.799, 0.311]]}}, "run_times": ["melt and quench on the learned potential PET-MAD-S 1.6 (with VASP's single points, to correct its pressure), 6 runs (95 to 103 atoms): 5,282 to 6,266 s each on 4 vCPUs (AMD EPYC).", "r²SCAN+rVV10 relaxation in VASP, 6 runs (95 to 103 atoms): 425 to 2,180 s each on 16 vCPUs (AMD EPYC, Intel Xeon).", "r²SCAN response to a field in VASP, 4 runs (103 atoms): 987 to 1,870 s each on 16 vCPUs (AMD EPYC, Intel Xeon).", "r²SCAN+rVV10 force constants in VASP, 4 runs (103 atoms): 463 to 560 s each on 16 vCPUs (AMD EPYC, Intel Xeon).", "r²SCAN+rVV10 elastic constants in VASP, 6 runs (95 to 103 atoms): 799 to 1,395 s each on 16 vCPUs (AMD EPYC, Intel Xeon).", "HSE06 levels in VASP, 4 runs (103 atoms): 157 to 205 s each on 16 vCPUs (AMD EPYC, Intel Xeon).", "r²SCAN optical spectrum in VASP, 4 runs (103 atoms): 528 to 925 s each on 16 vCPUs (AMD EPYC, Intel Xeon)."]}